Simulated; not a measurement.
{"formula": "Mg2Si", "space_group": "Fm-3m", "property": "the elastic constants, and the bulk, shear and Young's moduli", "method": {"name": "small strains, starting from the crystal as relaxed in r²SCAN+D4", "program": "our DFT code", "run_in": "r²SCAN+D4", "as_run": ["Our DFT code strained the relaxed crystal, in r²SCAN+D4."], "in_general": "The cell is strained slightly along each independent direction, its atoms are relaxed, and the elastic constants are read from the stresses, in the ground state's own method and magnetic order. The moduli are Hill's means for a dense polycrystal at 0 K. They say how a perfect crystal gives at first, and nothing of when it yields or breaks. Our DFT code, VASP or ABINIT gives the forces and stresses, and our own scripts fit the constants to them. Outside our DFT code they also relax the atoms, and they correct VASP's stress for its cutoff."}, "notes": ["Our DFT code strained the relaxed crystal, in r²SCAN+D4."], "values": {"bulk_modulus_in_GPa": 59, "shear_modulus_in_GPa": 52, "Young's_modulus_in_GPa": 121}, "structure": {"cell": {"a": 6.318}, "sites": [["Mg", "8c", 0.25, 0.25, 0.25], ["Si", "4a", 0, 0, 0]], "relaxed_in": "r²SCAN+D4", "starting_structure": "a measured one from the Crystallography Open Database"}, "notes_on_the_results": {"notes": ["Elastic constants in GPa (atoms relaxed under strains of about 1%): C₁₁ = 130, C₁₂ = 24.0, C₄₄ = 51.5.", "A polycrystal, by Hill's mean: bulk modulus 59.5 GPa, shear modulus 52.2 GPa, Young's modulus 121 GPa, Poisson's ratio 0.16.", "A scan of these strained cells with the program dftd4 found no sharp step in D4."]}, "run_times": {"this_calculation": ["Our DFT code, r²SCAN+D4 relaxation in a fixed cell for the elastic constants, 3 runs (3 atoms, 9×9×9 k-mesh): from 2 s (1 step) to 10 s (3 steps) on 4 vCPUs, summing to 19 s.", "dftd4, D4 dispersion coefficients under strain (3 atoms): 1 s on 4 vCPUs (AMD EPYC).", "Together these used 80 vCPU-seconds."]}}